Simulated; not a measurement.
{"formula": "Mg3Zn13", "space_group": "Amm2", "property": "plasma frequency and Fermi velocity", "method": {"name": "r²SCAN", "program": "The DFT code and BoltzTraP2 26.3.1", "known_error": "In our tests on 28 metals, its plasma frequencies missed the measured ones by 13% in the median and were mostly too high, most of all in the magnets Fe and FeSn, at 1.7 and 2.6 times the measured."}, "notes": ["BoltzTraP2 interpolated the bands from 6636 irreducible k-points. The sums over the Fermi surface are at 300 K, without spin–orbit coupling. The plasma frequency is Drude's, unscreened. All electrons are taken to have one mean free path λ, which isn't calculated. Correlations that make electrons heavier are left out."], "structure": {"cell": {"a": 7.851, "b": 7.896, "c": 7.958}, "sites": [["Mg", "2a", 0, 0, 0], ["Mg", "4c", 0.2566, 0, 0.2698], ["Zn", "2a", 0, 0, 0.5192], ["Zn", "2b", 0.5, 0, 0.0101], ["Zn", "2b", 0.5, 0, 0.5215], ["Zn", "4c", 0.2562, 0, 0.7575], ["Zn", "4d", 0, 0.2498, 0.7561], ["Zn", "4e", 0.5, 0.2433, 0.7658], ["Zn", "8f", 0.2579, 0.2509, 0.5155]], "relaxed_in": "r²SCAN", "starting_structure": "a calculated one from the Alexandria database"}, "values": {"plasma_frequency_eV": 8.29, "rms_fermi_velocity_1e5_m_per_s": 11.7, "resistivity_times_mean_free_path_1e-16_ohm_m2": 8.84, "lowest_plasma_frequency_eV": 8.27, "highest_plasma_frequency_eV": 8.32, "resistivity_times_mean_free_path_along_best_axis_1e-16_ohm_m2": 8.73, "resistivity_times_mean_free_path_along_worst_axis_1e-16_ohm_m2": 8.96}, "ground_state": {"method": "r²SCAN", "program": "dft", "energy_above_hull_meV_per_atom": 113, "magnetic_order": "none"}, "notes_on_the_results": {"notes": ["The plasma frequency is 8.32 eV along a, 8.29 along c and 8.27 along b, with a root mean square of 8.29. On their own k-mesh, these sums have 0.30 states per eV and atom at the Fermi level.", "The resistivity times λ is 8.73 × 10⁻¹⁶ Ω m² along b, 8.84 along c and 8.96 along a, with a harmonic mean of 8.84."]}, "run_times": {"this_property": ["r²SCAN single point with band energies, 15 runs (16 atoms, 192 k-points): from 11 s (bands at 62 k-points) to 3.4 min (bands at 1,659 k-points) on 16 vCPUs, summing to 26 min.", "BoltzTraP2, band interpolation and Boltzmann transport, 5 runs (16 atoms, 8 bands): from 20 s (62 irreducible k-points) to 35 s (2,448 irreducible k-points) on 4 vCPUs (AMD EPYC), summing to 2.0 min.", "BoltzTraP2, band interpolation and Boltzmann transport (16 atoms, 8 bands, 6,636 irreducible k-points): 3.6 min on 32 vCPUs (AMD EPYC).", "Together these used 8.9 vCPU-hours."]}}